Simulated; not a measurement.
{"formula": "ScMgCuGa", "space_group": "F-43m", "property": "Bader charges", "method": {"name": "r²SCAN, with Bader's analysis of the density", "program": "our DFT code", "known_error": "In our tests on over 100 crystals, our DFT code's and VASP's mean charges of an element differed by 0.01 e in the median, and by about 0.3 e at most, in perchlorates, where our DFT code's match a calculation with all the electrons."}, "notes": ["A Bader charge is not an oxidation state: in a salt it's usually smaller, and in an alloy it also counts how the atoms share the space.", "Our own script averages the atoms' charges, and gives any maximum of the density on a bond between two like atoms of a non-metal or metalloid to those atoms.", "Electrons between the atoms, as in an electride, count as an atom's unless the density has a maximum there."], "values": {"mean_charges_e": {"Sc": 1.43, "Mg": 1.56, "Cu": -1.32, "Ga": -1.67}, "mean_basin_volumes_Å3": {"Sc": 11.8, "Mg": 5.9, "Cu": 22.8, "Ga": 27.2}}, "structure": {"cell": {"a": 6.47}, "sites": [["Sc", "4a", 0, 0, 0], ["Mg", "4b", 0.5, 0.5, 0.5], ["Cu", "4c", 0.25, 0.25, 0.25], ["Ga", "4d", 0.75, 0.75, 0.75]], "relaxed_in": "r²SCAN", "starting_structure": "a calculated one from the Open Quantum Materials Database"}, "ground_state": {"method": "r²SCAN", "program": "our DFT code", "energy_above_hull_meV_per_atom": 53, "magnetic_order": "none"}, "run_times": {"this_property": ["Our DFT code, r²SCAN single point with Bader charges (4 atoms, 15×15×15 k-mesh): 14 s on 4 vCPUs (AMD EPYC)."]}}